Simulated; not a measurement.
{"film": "Mo3Si", "face": "Mo₃Si(110)", "precursor": "Mo(CO)6", "co_reactants": ["Si2Cl6", "H2"], "about": "A calculated cycle of thermal atomic layer deposition (ALD), in growth on one face of the film itself, so it says nothing of nucleation on another material. Its values are calculated, and use a measurement only where they say so. The precursor and the process may never have been tried, and volatility wasn't calculated. * marks an adsorbed species, (g) a gas and (s) a solid. Formulas show which atoms are joined, and no multiple bonds.", "caveat": "In rev-vdW-DF2's tests of this slab with Cl, CO and an adatom, a finer k-mesh than the energies' moved an energy of adsorption by up to 0.008 eV (0.5%), a wider cell (where the site was the same) by 0.005 eV (0.3%), and more held layers by 0.05 eV (3.1%), where the percentages are of those energies' mean size.", "series": ["Thermal ALD on Mo₃Si(110) with Si2Cl6 and then H2, in which the metal's precursor changes", "Thermal ALD on Mo₃Si(110) from Mo(CO)6, in which the co-reactant changes", "Thermal ALD from Mo(CO)6 and Si2Cl6 and then H2, in which the film or its face changes"], "conditions": "Mo(CO)6 at 10 Pa for 2 s, then Si2Cl6 at 100 Pa for 10 s, then H2 at 100 Pa for 10 s, each followed by 5 s in vacuum.", "method": {"slab": "The slab was cut from the crystal at rev-vdW-DF2's lattice (a = 4.891 Å), and is 6.7 Å thick, with its lowest 44% of atoms held and Si outermost. In rev-vdW-DF2 it had the lowest surface energy of 15 endings of 5 low-index faces that aren't polar, each in its smallest cell, at chemical potentials midway between those of the film's equilibria with its two neighbouring solids.", "dft": "Plane-wave PAW DFT in our DFT code. Each adsorbed fragment and each step was calculated alone on a slab about 11 to 14 Å wide. Learned potentials proposed poses and paths, and rev-vdW-DF2 gave the structures and the adsorbates' harmonic vibrations. r²SCAN+rVV10, optB88-vdW and RPBE are single points on those. optB88-vdW is close kin to rev-vdW-DF2, so their agreement shows little. RPBE has no dispersion, and can leave a molecule unbound on those structures, which acts as a false barrier to its landing, so its kinetics means little for bulky precursors.", "network": "The steps were listed by rule: the loss of each ligand, the scissions of small fragments, chosen transfers of H and of ligands, and the ways to volatile products. A step outside that list may be faster. A metal complex or silane that any of our cycles doses is taken only in the pose in which it lands, even where a step makes it on the face. Some have a form that is lower by 0.2 to about 2 eV, so such a step can be far too slow. No step here joins C* to C2*, which can matter. ", "rates": "Harmonic transition-state theory, on the adsorbates' own modes less a saddle's lowest, with those under 50 cm⁻¹ raised to that, and ideal gases with their full entropy. There's no tunnelling, and equivalent paths count once. Diffusion and a molecule's landing in its adsorbed state are assumed to have no barrier. An atom joins or leaves a solid, with no barrier, as a bare adatom. On a flat face a lone one usually lies well above the solid, so the last ligand may leave more easily at a real step or island. A metal atom can also do so with one of the face's O, as at a kink, and in a further run with one halogen. Either can give etching, which may or may not be real. Where DFT's layers of a compound film's own elements, or of Al or Zn, gather into islands, atoms also pass straight between those and the solids, which can speed etching as well as growth, though a step's values are a lone adatom's. Other atoms first have to leave theirs.", "simulation": "Our own mean-field rate equations, with 15 sites a nm² and nothing fitted to measurements, ran from the clean face for up to 100 cycles. Residues can go on building up for thousands, so even a growth that isn't marked as still changing may later fall, or stop. By-products never return, one with a metal, Si or B but no C or H leaves no faster than its vapour pressure in that functional allows (where it isn't also a reactant, and the calculated solids and 100 Pa of O2 can make it up; RPBE's is often many powers of ten above the others', and can give false etching), and the face keeps its structure. In a cycle, residues stay on top and block the face, and a solid that their chemical potentials favour is only noted. The precursor was also run by itself, on the steps that all its cycles on this face share, and once more with its metal's carbides, nitrides, oxides and phosphides free to grow and one atomic layer of the film within reach. Any carbon of its own can also become graphite, with no barrier, in a third such run, and in no other. In those three its own O, and its N except on a nitride, are crowded as its other fragments are. No other solid has a surface of its own, so the model can miss the growth of an oxide that ends a real window. The cycles ended sooner only where they repeated exactly, or were very slow to integrate. Any others are marked as still changing if their deposit varied by over 5% plus 0.005 atoms a nm² in the last 30, unless they swing. A swing's mean can depend on the time steps. The metal and each calculated compound of the film's two elements can grow, with no barrier to nucleation or to mixing, though a bare metal atom reaches a compound only through its pure solid, and one atomic layer of the earlier film can react in each cycle, or in the whole of a reactant's run by itself. Many windows rest on that depth. Si or B that nothing takes up stays adsorbed, so its dose limits itself by assumption. Bare foreign adatoms that are under 1e-20 a site name no solid, unless the face also holds islands of them, or bare carbon chains.", "crowding": "A fragment's binding weakens as in DFT's layers of it, or of one with the same two or more atoms other than H, and steeply beyond the densest, which a small cell can make too sharp for a large ligand. Any other, and NH3, is raised by the layer's spreading pressure times its van der Waals footprint, and if it's volatile by at most its binding. Any attraction in DFT's layers is left out, unless single atoms gather into islands. A gas with a calculated vapour pressure counts as volatile above 1e-4 Pa, a sharp switch that can itself start or stop the growth. Only this cycle's own layers lend their curves, so another cycle on this face may crowd the same fragment differently. A molecule that may lie on top of the layer takes almost no room, so one that evaporates slowly can pile up past a layer. A metal complex's saddle is raised as its reactants are, and any other by the mean of its two sides. There are no hydrogen bonds between unlike species, so NH3 and H2O are hindered too much. In 5678 of our rev-vdW-DF2 calculations of a fragment or a saddle in a layer of another, made after this rule was chosen, the mean rise was 0.52 eV, and 0.80 eV by this rule, whose mean error was 0.50 eV (77% of the rises' mean size). 40% of those layers were of O, CO, Cl or F, and 75% on pure metals. A full layer can jam, since a step's products need their whole size in it, which can give a false lack of growth. Growth can be very sensitive to those sizes: making one residue 7% smaller cut one cycle's a hundredfold, and giving fragments that differ only in H their own sizes, in place of one, moved some onsets by over 200 K, in several functionals alike. The model also assumes that H crowds only H, that bare metal atoms crowd only each other, that a co-reactant's own O, N, halogen, Si, B, Al or Zn species crowd only each other (but for O beside a halide or oxide precursor), and that all the rest crowd each other. In DFT's layers those groups do crowd each other. The assumption stands in for a real layer's defects and for reactions on top of it, so the groups' amounts can add up to more than a real face holds. One further run has a single group."}, "checks_against_measurements": ["This model missed our pass mark against published processes (70% of each outcome right, and temperatures within 50 K, better than guessing their median and 75% in order). So did an earlier version, whose cases guided its changes. It ran at its own doses, on flat faces, and is fitted to no case, but wasn't built blind to any. Growth counted, self-limited or not, at any temperature that the paper tried, unless one foreign solid stayed favoured. The figures are rev-vdW-DF2's. Its new cases are too few for a pass. Of 6 processes that grew the metal, it grew it in 3, but all of those are just old cases with one more dose. In 6 that grew an oxide or a nitride, it grew no metal, but nothing else either. For 7 precursors, its temperatures of decomposition were a mean 219 K from the published ones (42% of the absolute temperature; +162 K with its sign), or 120 K (23%; +40 K) if their carbon can become graphite, against 85 K for guessing their median. Many of the published ones are only upper bounds, and one is disputed. On the old cases, which are no test of the changes, it grew the metal in 19 of the 24 that did (RPBE in 4, and rev-vdW-DF2 in 2 if every adsorbate crowds every other), and wrongly in 3 of the 11 that didn't. It was off by 78 K (16%; +58 K) in 18 lowest reported temperatures of growth, against 47 K for guessing, and by 267 K (50%; +255 K) in 8 of decomposition, or 126 K (24%; +37 K) with graphite, against 86 K. Temperatures outside 50 to 650 °C count as those ends, and without graphite 9 of the 15 precursors didn't decompose below 650 °C. Most of the processes that grew the metal burn the ligands of Ru, Rh or Ir, and none confirms the model's growth from a chloride, or of a silicide or an aluminide.", "Against the tabulated enthalpies of 26 whole reactions of 12 precursors (halides, carbonyls and RuO₄), for each molecule of precursor, the mean absolute error was 1.57 eV (47% of the mean size) in rev-vdW-DF2, 1.59 (47%) in r²SCAN+rVV10, 1.94 (57%) in optB88-vdW and 1.76 (52%) in RPBE. Every one was too far uphill in every method, so the methods' spread doesn't show this error. VASP repeated three of them in all but RPBE, and was a further 0.05 to 0.36 eV uphill (2% to 13% of the error). In rev-vdW-DF2, 93 differences between them of over 0.3 eV (5.1 on average) were 15% off, and 95% had the right sign. So rev-vdW-DF2 missed our pass mark (0.5 eV and 15%). For 3 that burn two precursors' ligands, the mean absolute error was 5.53 eV (8.9% of the mean size) in rev-vdW-DF2, 4.46 (7.1%) in r²SCAN+rVV10, 5.67 (9.1%) in optB88-vdW and 4.88 (7.8%) in RPBE. So rev-vdW-DF2 missed our pass mark (the same).", "Against 15 barriers of small molecules on Ru, Rh, Ir and NiAl, derived from measurements (three are those of functionals that match molecular beams, one of them RPBE), the mean absolute error was 0.41 eV (46% of the mean size) in rev-vdW-DF2, 0.50 (55%) in r²SCAN+rVV10, 0.35 (39%) in optB88-vdW and 0.16 (18%) in RPBE. On average rev-vdW-DF2 put the 7 from the gas 0.56 eV (77%) too low, the 5 splittings on the surface 0.29 eV (31%) too low and the 3 recombinations 0.28 eV (22%) too high. In rev-vdW-DF2, 29 differences between them of over 0.2 eV (0.87 on average) were 58% off, and 86% had the right sign. So rev-vdW-DF2 missed our pass mark (0.2 eV and 25%, with differences under 50% off and 85% right in sign). RPBE met it. Trends between faces are barely tested. No measured case had a halogen, a precursor or a large ligand, or was on Mo or a silicide.", "Against 9 binding energies of H, O and small molecules on Ru, Rh and Ir, derived from measurements, the mean absolute error was 0.33 eV (29% of the mean size) in rev-vdW-DF2, 0.49 (43%) in r²SCAN+rVV10, 0.33 (29%) in optB88-vdW and 0.29 (25%) in RPBE. In rev-vdW-DF2, all of them were too strong. RPBE's error is mostly that of NH₃ and two alkanes, which it binds too weakly or not at all. In rev-vdW-DF2, 7 differences between them of over 0.2 eV (0.61 on average) were 25% off, and 100% had the right sign. So rev-vdW-DF2 missed our pass mark (0.2 eV and 25%, with differences under 50% off and 85% right in sign). Trends between faces are barely tested. No measured case had a halogen, a precursor or a large ligand, or was on Mo or a compound."], "this_network": {"fragments": 63, "steps": {"with a saddle": 84, "with no saddle on their lowest proposed path": 4, "with an estimated top": 2, "dropped, since a fragment of theirs falls apart by itself": 1}, "layers": 16}, "how_steps_are_given": "Each functional's list is the reaction energy and the barrier (electronic, in eV), and log10 of the rate constant per second at 200, 300 and 400 °C. All are for the bare face, and count from reactants that lie apart, so crowding changes them. A rate is the constant times each reactant's coverage, and a landing's is for one site at its dose's pressure. The bonds and the prefactor are rev-vdW-DF2's, and the prefactor goes with the electronic barrier at 300 °C. The lists of fastest steps rank only scissions, chosen transfers and desorption, and not additions or most other reverse steps, which may be faster.", "cycle": {"simulation": "rev-vdW-DF2's at 400 °C", "outcome": "no growth of Mo3Si", "route": "A closed route for one unit of film, which doesn't run at any useful rate. It's pieced together from the commonest steps in any of that simulation's cycles, with a preference for taking up a co-reactant and for ordinary by-products. On balance this route takes up no H2.", "net": {"reaction": "3 Mo(CO)6(g) + 2 Si2Cl6(g) → Mo3Si(s) + 3 SiCl4(g) + 18 CO(g)", "electronic energy, and free energy at 200, 300 and 400 °C with each gas at 1 bar, in eV": {"rev-vdW-DF2": [13.82, 2.03, -0.2, -2.4], "r²SCAN+rVV10": [14.1, 2.32, 0.08, -2.11], "optB88-vdW": [14.05, 2.26, 0.03, -2.17], "RPBE": [12.17, 0.38, -1.85, -4.05]}, "agreement": "The functionals disagree on the sign at 300 °C, where they differ by up to 1.93 eV, or 357% of its mean size.", "by_other_methods": {"about": "Enthalpy at 298 K, partly from measurement. The gases and the solid's free atoms are in each method, in Gaussians, with rev-vdW-DF2's vibrations. The atoms condense by their elements' measured enthalpies of sublimation (CRC Handbook, 2000), and a compound forms from its elements in rev-vdW-DF2. It has no spin–orbit coupling, whose lowering of a heavy atom would put deposition further downhill. No rate or simulation uses it. Against the tabulated enthalpies of 12 reductions of gaseous halides and oxides by H₂, the mean absolute error was 0.46 eV (20% of the mean size) in ωB97M-V, 0.55 (23%) in ωB97M(2) and 0.35 (15%) in CCSD(T). So ωB97M-V missed our pass mark (0.5 eV and 15%). On the 26 reactions by which the slabs' methods were checked, the mean absolute error was 0.72 eV (21% of the mean size) in ωB97M-V, 0.85 (25%) in ωB97M(2) and 0.32 (9.4%) in CCSD(T). On the 3 that burn ligands, the mean absolute error was 1.68 eV (2.7% of the mean size) in ωB97M-V, 1.68 (2.7%) in ωB97M(2) and 0.32 (2.1%) in CCSD(T) (on the 1 that gave a value). No scored case had Rh or Ir.", "enthalpy_at_25_°C_eV": {"CCSD(T)": 5.99, "ωB97M-V": 4.81, "ωB97M(2)": 7.44}}}, "doses": [{"dose": "Mo(CO)6", "sum": "3/5 MoSi2(s) + 3 Mo(CO)6(g) → 6/5 Mo3Si(s) + 18 CO(g)", "steps": [{"step": "Mo(CO)6(g) → Mo(CO)6*", "times": "3", "rev-vdW-DF2": [-0.39, 0.0, 3.7, 3.2, 2.9], "r²SCAN+rVV10": [-0.51, 0.0, 3.7, 3.7, 3.6], "optB88-vdW": [-0.53, 0.0, 3.7, 3.7, 3.6], "RPBE": [0.34, 0.34, -4.1, -3.2, -2.6]}, {"step": "Mo(CO)6* → Mo(CO)5* + CO*", "times": "3", "rev-vdW-DF2": [-2.21, 4.9, 6.1, 7.0], "r²SCAN+rVV10": [-2.17, 0.8, 3.9, 5.3, 6.3], "optB88-vdW": [-1.93, 4.1, 5.4, 6.4], "RPBE": [-1.06, 1.68, -5.4, -2.4, -0.3], "bonds_at_the_saddle": "Mo–C 2.46 Å", "log10_prefactor": 12.4}, {"step": "Mo(CO)5* → Mo(CO)4* + CO*", "times": "3", "rev-vdW-DF2": [-0.89, 0.28, 9.7, 10.3, 10.7], "r²SCAN+rVV10": [-0.93, 0.26, 10.0, 10.5, 10.9], "optB88-vdW": [-0.97, 0.21, 10.5, 10.9, 11.2], "RPBE": [-1.26, 0.05, 12.2, 12.3, 12.4], "bonds_at_the_saddle": "Mo–C 2.94 Å", "log10_prefactor": 12.8}, {"step": "Mo(CO)4* → Mo(CO)3* + CO*", "times": "3", "note": "Its lowest proposed path had no saddle. Any further barrier is the height of a pose on that path over the lowest one.", "rev-vdW-DF2": [-0.82, 8.8, 9.4, 9.8], "r²SCAN+rVV10": [-0.82, 0.36, 8.5, 9.1, 9.6], "optB88-vdW": [-0.74, 0.4, 8.1, 8.8, 9.3], "RPBE": [-0.69, 0.54, 6.5, 7.5, 8.2], "log10_prefactor": 12.3}, {"step": "Mo(CO)3* → Mo(CO)2* + CO*", "times": "3", "rev-vdW-DF2": [0.25, 0.51, 7.1, 8.0, 8.7], "r²SCAN+rVV10": [0.32, 0.54, 6.8, 7.8, 8.5], "optB88-vdW": [0.25, 0.53, 6.9, 7.8, 8.5], "RPBE": [0.24, 0.67, 5.4, 6.6, 7.4], "bonds_at_the_saddle": "Mo–O 2.77 Å", "log10_prefactor": 12.5}, {"step": "Mo(CO)2* → Mo(CO)* + CO*", "times": "3", "note": "Its lowest proposed path had no saddle. Any further barrier is the height of a pose on that path over the lowest one.", "rev-vdW-DF2": [0.11, 8.0, 8.8, 9.3], "r²SCAN+rVV10": [0.18, 0.45, 7.7, 8.5, 9.1], "optB88-vdW": [0.11, 0.44, 7.8, 8.5, 9.1], "RPBE": [0.12, 0.58, 6.2, 7.3, 8.0], "log10_prefactor": 12.4}, {"step": "Mo(CO)* → Mo* + CO*", "times": "3", "rev-vdW-DF2": [0.11, 0.35, 8.3, 8.9, 9.4], "r²SCAN+rVV10": [0.14, 0.35, 8.3, 8.9, 9.4], "optB88-vdW": [0.13, 0.4, 7.9, 8.6, 9.1], "RPBE": [0.18, 0.57, 6.0, 7.0, 7.7], "bonds_at_the_saddle": "Mo–O 2.65 Å", "log10_prefactor": 12.0}, {"step": "3/5 MoSi2(s) → 1/5 Mo3Si(s) + Si*", "reaction_energy_eV": {"rev-vdW-DF2": 0.23, "r²SCAN+rVV10": 0.28, "optB88-vdW": 0.2, "RPBE": 0.29}}, {"step": "CO* → CO(g)", "times": "18", "rev-vdW-DF2": [1.69, 1.69, -1.4, 1.5, 3.6], "r²SCAN+rVV10": [1.72, 1.72, -1.8, 1.2, 3.3], "optB88-vdW": [1.66, 1.66, -1.1, 1.8, 3.8], "RPBE": [1.3, 1.3, 2.7, 4.9, 6.5], "log10_prefactor": 16.3}, {"step": "Mo* → Mo(s)", "times": "3", "reaction_energy_eV": {"rev-vdW-DF2": -1.19, "r²SCAN+rVV10": -1.27, "optB88-vdW": -1.19, "RPBE": -1.09}}, {"step": "3 Mo(s) + Si* → Mo3Si(s)", "reaction_energy_eV": {"rev-vdW-DF2": -0.87, "r²SCAN+rVV10": -1.03, "optB88-vdW": -0.8, "RPBE": -0.95}}]}, {"dose": "Si2Cl6", "sum": "1/5 Mo3Si(s) + 2 Si2Cl6(g) → 3/5 MoSi2(s) + 3 SiCl4(g)", "steps": [{"step": "Si2Cl6(g) → Si2Cl6*", "times": "2", "rev-vdW-DF2": [-0.66, 0.0, 4.7, 4.7, 4.6], "r²SCAN+rVV10": [0.0, 4.7, 4.7, 4.6], "optB88-vdW": [-0.74, 0.0, 4.7, 4.7, 4.6], "RPBE": [0.93, 0.93, -10.2, -8.2, -6.8]}, {"step": "Si2Cl6* → 2 SiCl3*", "times": "2", "note": "Its top isn't a converged saddle, but is held where a learned potential's was.", "rev-vdW-DF2": [-2.06, 0.08, 12.7, 12.8, 12.9], "r²SCAN+rVV10": [-1.88, 0.56, 7.5, 8.5, 9.2], "optB88-vdW": [-2.0, 0.24, 10.9, 11.3, 11.6], "RPBE": [-2.04, 0.69, 6.2, 7.4, 8.3], "log10_prefactor": 13.5}, {"step": "SiCl3* → SiCl2* + Cl*", "rev-vdW-DF2": [0.09, 9.5, 10.1, 10.6], "r²SCAN+rVV10": [0.09, 8.7, 9.4, 10.0], "optB88-vdW": [0.14, 0.35, 9.3, 10.0, 10.4], "RPBE": [0.15, 0.45, 8.3, 9.2, 9.7], "bonds_at_the_saddle": "Si–Cl 3.01 Å", "log10_prefactor": 13.1}, {"step": "SiCl2* → SiCl* + Cl*", "rev-vdW-DF2": [0.01, 8.3, 9.1, 9.6], "r²SCAN+rVV10": [-0.02, 0.46, 7.8, 8.7, 9.3], "optB88-vdW": [0.05, 0.44, 8.1, 8.9, 9.5], "RPBE": [-0.03, 0.31, 9.5, 10.0, 10.4], "bonds_at_the_saddle": "Cl–Si 2.25 Å", "log10_prefactor": 12.7}, {"step": "SiCl* → Cl* + Si*", "rev-vdW-DF2": [-0.14, 0.24, 10.0, 10.4, 10.7], "r²SCAN+rVV10": [-0.07, 0.36, 8.7, 9.3, 9.8], "optB88-vdW": [-0.07, 0.27, 9.6, 10.1, 10.5], "RPBE": [0.12, 0.39, 8.4, 9.1, 9.6], "bonds_at_the_saddle": "Si–Cl 2.30 Å", "log10_prefactor": 12.5}, {"step": "SiCl3* + Cl* → SiCl4*", "times": "3", "note": "Its top is the highest of several saddles.", "rev-vdW-DF2": [1.21, 1.47, -3.3, -0.5, 1.4], "r²SCAN+rVV10": [1.04, 1.39, -2.5, 0.1, 2.0], "optB88-vdW": [1.14, 1.47, -3.3, -0.5, 1.4], "RPBE": [0.78, 1.41, -2.6, 0.0, 1.9], "bonds_at_the_saddle": "Si–Cl 2.14 Å", "log10_prefactor": 12.4}, {"step": "SiCl4* → SiCl4(g)", "times": "3", "rev-vdW-DF2": [0.43, 0.43, 11.7, 12.3, 12.7], "r²SCAN+rVV10": [0.47, 0.47, 11.3, 11.9, 12.4], "optB88-vdW": [0.54, 0.54, 10.6, 11.3, 11.9], "RPBE": [-0.3, 0.0, 13.0, 13.1, 13.1], "log10_prefactor": 16.1}, {"step": "5/4 Mo3Si(s) + Si* → 3/4 Mo5Si3(s)", "times": "0.16", "reaction_energy_eV": {"rev-vdW-DF2": -0.36, "r²SCAN+rVV10": -0.43, "optB88-vdW": -0.37, "RPBE": -0.46}}, {"step": "1/7 Mo5Si3(s) + Si* → 5/7 MoSi2(s)", "times": "0.84", "reaction_energy_eV": {"rev-vdW-DF2": -0.2, "r²SCAN+rVV10": -0.25, "optB88-vdW": -0.17, "RPBE": -0.26}}]}]}, "competing_reactions": {"fastest_steps_of_each_reactant_and_ligand": {"Mo(CO)6*": [{"step": "Mo(CO)6* → Mo(CO)6(g)", "rev-vdW-DF2": [0.39, 0.39, 13.0, 13.1, 13.1], "r²SCAN+rVV10": [0.51, 0.51, 11.7, 12.5, 13.0], "optB88-vdW": [0.53, 0.53, 11.5, 12.3, 12.8], "RPBE": [-0.34, 0.0, 13.0, 13.1, 13.1], "log10_prefactor": 16.5}, {"step": "Mo(CO)6* → Mo(CO)5* + CO*", "values": "as above"}], "Si2Cl6*": [{"step": "Si2Cl6* → 2 SiCl3*", "values": "as above"}, {"step": "Si2Cl6* → SiCl2SiCl3* + Cl*", "note": "Its top is the highest of several saddles.", "rev-vdW-DF2": [-1.39, 0.02, 11.9, 12.0, 12.0], "r²SCAN+rVV10": [-1.23, 0.07, 11.5, 11.6, 11.7], "optB88-vdW": [-1.33, 0.05, 11.6, 11.7, 11.8], "RPBE": [-1.27, 0.13, 10.8, 11.1, 11.2], "bonds_at_the_saddle": "Si–Cl 2.13 Å", "log10_prefactor": 12.2}, {"step": "Si2Cl6* → Si2Cl6(g)", "rev-vdW-DF2": [0.66, 0.66, 10.9, 11.9, 12.6], "r²SCAN+rVV10": [10.4, 11.5, 12.3], "optB88-vdW": [0.74, 0.74, 10.0, 11.2, 12.0], "RPBE": [-0.93, 0.0, 13.0, 13.1, 13.1], "log10_prefactor": 17.7}], "H2*": [{"step": "H2* → H2(g)", "rev-vdW-DF2": [0.38, 0.38, 11.6, 12.2, 12.5], "r²SCAN+rVV10": [0.45, 0.45, 10.9, 11.5, 12.0], "optB88-vdW": [0.32, 0.32, 12.2, 12.6, 12.9], "RPBE": [0.16, 0.16, 13.0, 13.1, 13.1], "log10_prefactor": 15.5}, {"step": "H2* → 2 H*", "rev-vdW-DF2": [0.2, 0.24, 10.7, 11.1, 11.3], "r²SCAN+rVV10": [0.16, 0.26, 11.1, 11.4, 11.6], "optB88-vdW": [0.27, 0.27, 9.9, 10.4, 10.7], "RPBE": [0.3, 0.3, 9.7, 10.2, 10.6], "bonds_at_the_saddle": "H–H 1.39 Å", "log10_prefactor": 13.2}], "CO*": [{"step": "CO* → CO(g)", "values": "as above"}, {"step": "CO* → C* + O*", "rev-vdW-DF2": [0.68, 2.01, -8.8, -5.2, -2.6], "r²SCAN+rVV10": [0.72, 2.09, -9.7, -5.9, -3.3], "optB88-vdW": [0.7, 2.04, -9.1, -5.4, -2.8], "RPBE": [1.06, 2.32, -12.1, -7.9, -5.0], "bonds_at_the_saddle": "C–O 1.88 Å", "log10_prefactor": 12.5}]}, "the_precursor_alone": {"about": "One dose and purge of the precursor on the clean face at 400 °C, in rev-vdW-DF2's simulation.", "gases_given_off_less_taken_up_per_nm2": {"CO(g)": 0.092, "Mo(CO)6(g)": -0.015}, "left_on_each_nm2": {}, "one_of_its_routes": "Mo(CO)6(g) → Mo(s) + 6 CO(g)", "steps": [{"step": "Mo(CO)6(g) → Mo(CO)6*", "values": "as above"}, {"step": "Mo(CO)6* → Mo(CO)5* + CO*", "values": "as above"}, {"step": "Mo(CO)5* → Mo(CO)4* + CO*", "values": "as above"}, {"step": "Mo(CO)4* → Mo(CO)3* + CO*", "values": "as above"}, {"step": "Mo(CO)3* → Mo(CO)2* + CO*", "values": "as above"}, {"step": "Mo(CO)2* → Mo(CO)* + CO*", "values": "as above"}, {"step": "Mo(CO)* → Mo* + CO*", "values": "as above"}, {"step": "CO* → CO(g)", "times": "6", "values": "as above"}, {"step": "Mo* → Mo(s)", "values": "as above"}]}, "by_thermodynamics": {"about": "Each reactant's most favourable overall reaction by itself or with the film, whatever its rate, among the calculated solids and this network's gases, by rev-vdW-DF2's free energy at 300 °C.", "Mo(CO)6": {"reaction": "9/2 Mo3Si(s) + Mo(CO)6(g) → 1/2 Mo5Si3(s) + 6 Mo2C(s) + 3 SiO2(s)", "electronic energy, and free energy at 200, 300 and 400 °C with each gas at 1 bar, in eV": {"rev-vdW-DF2": [-16.12, -14.36, -13.98, -13.6], "r²SCAN+rVV10": [-16.93, -15.17, -14.79, -14.42], "optB88-vdW": [-16.72, -14.96, -14.59, -14.21], "RPBE": [-11.7, -9.94, -9.56, -9.18]}, "agreement": "The functionals agree on the sign at 300 °C, where they differ by up to 5.23 eV, or 40% of its mean size."}, "Si2Cl6": {"reaction": "5/8 Mo3Si(s) + Si2Cl6(g) → 3/8 Mo5Si3(s) + 3/2 SiCl4(g)", "electronic energy, and free energy at 200, 300 and 400 °C with each gas at 1 bar, in eV": {"rev-vdW-DF2": [-0.46, -0.73, -0.78, -0.82], "r²SCAN+rVV10": [-0.54, -0.81, -0.86, -0.91], "optB88-vdW": [-0.35, -0.62, -0.67, -0.72], "RPBE": [-0.49, -0.76, -0.81, -0.86]}, "agreement": "The functionals agree on the sign at 300 °C, where they differ by up to 0.19 eV, or 24% of its mean size."}, "H2": "none"}, "decomposition_in_the_gas": {"method": "Single points in Gaussian bases in our DFT code, on PBE0-D3(BJ) structures, for the single steps that a search with the learned potential OrbMol-v2 found likeliest. Saddles have transition-state theory's rates, and bonds that break without one a ceiling, from rejoining at every collision. The rates are for 10 Pa of the vapour in 100 Pa of N2, and are forward ones alone, so less is lost where the products rejoin. Surfaces, chains and routes of several steps aren't counted, and can be far faster. Against 5 measured rates of silanes' and aluminium alkyls' eliminations at high pressure, the rates were off by a mean factor of 18.1 in ωB97M-V, 19.8 in PBE0-D3(BJ) and 86.0 in r²SCAN-D4. As free-energy barriers, in ωB97M-V, 8 differences between them of over 0.2 eV (0.68 on average) were 29% off, and 100% had the right sign. So ωB97M-V missed our pass mark (tenfold, with differences under 50% off and 85% right in sign). No transition metal's rate was checked, nor the slowing at low pressure. These rates aren't in the simulation.", "Mo(CO)6": {"fastest_at_400_°C": "Mo(CO)6 → Mo(CO)5 + CO", "log10 of a ceiling on the calculated channels' forward rate per second at 200, 300 and 400 °C": {"ωB97M-V": [1.6, 4.4, 5.6], "PBE0-D3(BJ)": [0.0, 3.2, 5.1], "r²SCAN-D4": [0.0, 3.2, 5.1], "ωB97M(2)": [0.3, 3.5, 5.2], "CCSD(T)": [1.2, 4.1, 5.5]}}, "Si2Cl6": {"fastest_at_400_°C": "Si2Cl6 → SiCl4 + SiCl2", "log10 of the calculated channels' forward rate per second at 200, 300 and 400 °C": {"ωB97M-V": [-7.2, -3.5, -1.0], "PBE0-D3(BJ)": [-7.7, -3.9, -1.3], "r²SCAN-D4": [-7.7, -4.0, -1.3], "ωB97M(2)": [-8.3, -4.4, -1.7], "CCSD(T)": [-8.8, -4.8, -2.1]}}, "H2": {"fastest_at_400_°C": "H2 → 2 H", "log10 of a ceiling on the calculated channels' forward rate per second at 200, 300 and 400 °C": {"ωB97M-V": [-39.8, -31.6, -25.8], "PBE0-D3(BJ)": [-38.0, -30.1, -24.5], "r²SCAN-D4": [-39.4, -31.3, -25.6], "ωB97M(2)": [-39.8, -31.6, -25.8], "CCSD(T)": [-40.2, -31.9, -26.1]}}}}, "simulated_growth": {"about": "Simulated every 25 °C. Growth is the metal's atoms a nm² in the last cycle, and counts from 0.15. It's unlimited, as in chemical vapour deposition, if it's over 30 or if a dose of the precursor by itself still deposits over a quarter as much after 200 to 1,900 s of it, on the shared steps, which lack any traps or routes that this cycle's add. That deposit may then still be changing, by tenfold or more. What one reactant deposits otherwise is named at about that share, and etching is a net loss of the metal. Such rates assume an endless supply of gas. Self-limited growth needn't be saturated, since the cycle may clear the residues that stop a reactant by itself. A window is where growth is self-limited, the metal's share of the deposit is within 9 at.% of the film's, the precursor doesn't go on depositing with its residues, and no foreign solid is named. One is named only if it's favoured at the end of every dose (in unlimited growth, of the precursor's), among the elements and the incomplete set of compounds, nearly all binary, that were calculated. The face also has to hold over one atom a nm² of each of its foreign elements, even if only in whole ligands, so a solid may be favoured within a window too. Of several, the one that gains most for each of its atoms is named, though another may be more stable. All four functionals put every checked deposition from a halide, a carbonyl or RuO4 too far uphill, by about half of its enthalpy's mean size, so a lack of growth, or etching, may be false even where they agree.", "doubt": "Any metal from the precursor by itself grows at this compound face's rates, though it would soon cover the face, so such growth may be false. The precursor's carbon has no sink in the model's main runs, so any that stays shuts the face, and limits the growth by assumption. A lack of deposition by the precursor alone, or a window's upper end, is therefore no sign that it's stable. In the other limit, if its carbon can also become graphite with no barrier, which may be too easy, the precursor alone still stops up to 650 °C in rev-vdW-DF2. Other residues, or fragments that don't reach bare C, can still shut the face, so that is no sign of stability either. ", "rev-vdW-DF2": {"outcomes": {"50 to 450 °C": "no growth of Mo3Si", "475 to 575 °C": "etching", "600 to 650 °C": "etching; a dose converts or removes nearly all of the main solid within reach, so the amounts may depend on that assumed depth"}, "°C": [100, 150, 200, 250, 300, 350, 400], "Mo in a cycle": [0, 0, 0, 0, 0.005, 0.0092, 0.015], "Si in a cycle": [0, 0, 0, 0.0051, 0.01, 0.017, 0.024], "Mo from the precursor alone, with no sink for its carbon": [0, 0, 0, 0, 0.005, 0.0091, 0.015], "Mo from the precursor alone, if its residues can form solids, and its carbon graphite, with no barrier": [0, 0, 0, 0, 0.005, 0.0091, 0.015], "still_changing_in_the_last_cycle": "75 °C", "C left in broken ligands by its first dose": [0, 0, 0, 0, 0, 0, 0], "at_400_°C_where_the_cycles_give_no_growth": {"left_on_each_nm2": {"Si*": 2.8}, "most_limiting_step": "Mo(CO)6* → Mo(CO)5* + CO*, in the dose and purge of Mo(CO)6. Its barrier on the bare face is 0.71 eV. Made ten times faster both ways, it raises the growth a few cycles later from 0.015 to 0.15, the most of 15 tried that pile up no residue. Over the last 20 of 200 more cycles the mean growth is 0.15 with that haste, and 0.015 without."}}, "r²SCAN+rVV10": {"outcomes": {"50 to 650 °C": "no growth of Mo3Si"}, "°C": [100, 150, 200, 250, 300, 350, 400], "Mo in a cycle": [0, 0, 0, 0, 0.0092, 0.016, 0.025], "Si in a cycle": [0, 0, 0, 0.0098, 0.018, 0.032, 0.051], "Mo from the precursor alone, with no sink for its carbon": [0, 0, 0, 0, 0.0091, 0.016, 0.025], "Mo from the precursor alone, if its residues can form solids, and its carbon graphite, with no barrier": [0, 0, 0, 0, 0.0091, 0.016, 0.025], "C left in broken ligands by its first dose": [0, 0, 0, 0, 0, 0, 0], "at_400_°C_where_the_cycles_give_no_growth": {"left_on_each_nm2": {"Si*": 5.7}, "most_limiting_step": "Mo(CO)6* → Mo(CO)5* + CO*, in the dose and purge of Mo(CO)6. Its barrier on the bare face is 0.80 eV. Made ten times faster both ways, it raises the growth a few cycles later from 0.025 to 0.25, the most of 15 tried that pile up no residue. Over the last 20 of 200 more cycles the mean growth is 0.25 with that haste, and 0.025 without."}}, "optB88-vdW": {"outcomes": {"50 to 425 °C": "no growth of Mo3Si", "450 to 525 °C": "etching", "550 to 650 °C": "etching; a dose converts or removes nearly all of the main solid within reach, so the amounts may depend on that assumed depth"}, "°C": [100, 150, 200, 250, 300, 350, 400], "Mo in a cycle": [0, 0, 0.0052, 0.01, 0.018, 0.029, 0.044], "Si in a cycle": [0.059, 0, 0.01, 0.02, 0.033, 0.048, 0.026], "Mo from the precursor alone, with no sink for its carbon": [0, 0, 0.005, 0.01, 0.018, 0.029, 0.044], "Mo from the precursor alone, if its residues can form solids, and its carbon graphite, with no barrier": [0, 0, 0.005, 0.01, 0.018, 0.029, 0.044], "C left in broken ligands by its first dose": [0, 0, 0, 0, 0, 0, 0], "at_400_°C_where_the_cycles_give_no_growth": {"left_on_each_nm2": {"Si*": 0.11}, "most_limiting_step": "Mo(CO)6* → Mo(CO)5* + CO*, in the dose and purge of Mo(CO)6. Its barrier on the bare face is 0.79 eV. Made ten times faster both ways, it raises the growth a few cycles later from 0.044 to 0.44, the most of 14 tried that pile up no residue. Over the last 20 of 200 more cycles the mean growth is 0.44 with that haste, and 0.044 without."}}, "RPBE": {"outcomes": {"50 to 650 °C": "no growth of Mo3Si"}, "°C": [100, 150, 200, 250, 300, 350, 400], "Mo in a cycle": [0, 0, 0, 0, 0, 0, 0], "Si in a cycle": [0, 0, 0, 0, 0, 0, 0], "Mo from the precursor alone, with no sink for its carbon": [0, 0, 0, 0, 0, 0, 0], "Mo from the precursor alone, if its residues can form solids, and its carbon graphite, with no barrier": [0, 0, 0, 0, 0, 0, 0], "C left in broken ligands by its first dose": [0, 0, 0, 0, 0, 0, 0], "at_400_°C_where_the_cycles_give_no_growth": {"left_on_each_nm2": {}, "most_limiting_step": "Si2Cl6* → SiCl2SiCl3* + Cl*, in the dose and purge of Si2Cl6. Its barrier on the bare face is 0.13 eV. Made ten times faster both ways, it raises the growth a few cycles later from 1.7e-07 to 1.5e-06, the most of 6 tried that pile up no residue. Over the last 20 of 200 more cycles the mean growth is 1.5e-06 with that haste, and 1.7e-07 without."}}, "rev-vdW-DF2, if every adsorbate crowds every other": {"50 to 450 °C": "no growth of Mo3Si", "475 to 575 °C": "etching", "600 to 650 °C": "etching; a dose converts or removes nearly all of the main solid within reach, so the amounts may depend on that assumed depth"}, "rev-vdW-DF2, if a metal atom can join or leave the film with one halogen, as at a kink": {"50 to 450 °C": "no growth of Mo3Si", "475 to 575 °C": "etching", "600 to 650 °C": "etching; a dose converts or removes nearly all of the main solid within reach, so the amounts may depend on that assumed depth"}}, "one_simulated_cycle": {"about": "Cycle 21 of rev-vdW-DF2's simulation at 400 °C, on each nm². Only the largest amounts are given.", "doses": [{"dose": "Mo(CO)6", "gases_given_off_less_taken_up": {"CO(g)": 0.092, "Mo(CO)6(g)": -0.015}, "left_after_its_purge": {"Si*": 2.8}, "change_in_solids": {}}, {"dose": "Si2Cl6", "gases_given_off_less_taken_up": {"SiCl2(g)": 130, "Si2Cl6(g)": -130, "SiCl4(g)": 130}, "left_after_its_purge": {"Cl*": 3.5, "Si*": 1.5}, "change_in_solids": {"MoSi2(s)": 0.92, "Mo5Si3(s)": -0.18}}, {"dose": "H2", "gases_given_off_less_taken_up": {"HCl(g)": 3.5, "H2(g)": -1.8}, "left_after_its_purge": {"Si*": 2.8}, "change_in_solids": {"MoSi2(s)": -0.9, "Mo5Si3(s)": 0.18}}]}, "simulated_window_up_to_400_°C": {"rev-vdW-DF2": "none", "r²SCAN+rVV10": "none", "optB88-vdW": "none", "RPBE": "none", "agreement": "No functional has one.", "rev-vdW-DF2, if every adsorbate crowds every other": "none", "rev-vdW-DF2, if a metal atom can join or leave the film with one halogen, as at a kink": "none"}}